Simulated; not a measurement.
{"formula": "Ba2NiPtO6", "space_group": "P-3m1", "property": "infrared spectrum", "method": {"name": "r²SCAN+U (U = 2.4 eV on Ni), from the harmonic vibrations at Γ and the Born charges", "program": "dft", "known_error": "In our tests of r²SCAN on 200 measured infrared and Raman lines of 41 crystals, half of the frequencies were within 1.6% and nine in ten within 7%, soft ones worst, but no intensity was compared with a measurement."}, "notes": ["By symmetry, the optical modes are 3A1g + 4Eg, seen in Raman spectra alone; 4A2u + 5Eu, seen in infrared spectra alone; and A1u + A2g, seen in neither.", "Only a few kinds of bond are examined in naming a mode's motion, so it may also stretch others.", "The lines are at their harmonic, transverse frequencies. Stability away from Γ wasn't calculated. Intensities are areas, averaged over directions and for a mole of the formula as it's written. A relative one has the largest as 100, and is null where symmetry forbids the line. Brackets give the direction of the field that is absorbed. Only the main shares of the kinetic energy are given.", "The values leave out spin–orbit coupling.", "The remaining notes are on the crystal's structure and ground state.", "In a compound of low-spin Fe, Co or Ni without moments, the gap in r²SCAN+U can be too wide as well as too narrow.", "With spin–orbit coupling a gap in r²SCAN+U is usually too narrow, so it needn't be nearer the real one than the gap without."], "caution": "Some of these results are doubtful; see the notes after them.", "values": {"infrared_active_lines": 9, "strongest_line_cm-1": 502, "its_intensity_km_per_mol": 1664, "total_intensity_km_per_mol": 4839, "highest_polar_longitudinal_frequency_cm-1": 628, "lines": [{"frequency_cm-1": 30, "symmetry": "A2u (∥ c)", "relative_intensity": 10, "raman_active": false, "kinetic_energy": "Ba 56%, Pt 24%"}, {"frequency_cm-1": 68, "symmetry": "A1g", "relative_intensity": null, "raman_active": true, "kinetic_energy": "Ba 100%"}, {"frequency_cm-1": 112, "symmetry": "Eg", "relative_intensity": null, "raman_active": true, "kinetic_energy": "Ba 99%"}, {"frequency_cm-1": 114, "symmetry": "Eu (⊥ c)", "relative_intensity": 27, "raman_active": false, "kinetic_energy": "Ba 54%, Pt 34%"}, {"frequency_cm-1": 160, "symmetry": "A2g", "relative_intensity": null, "raman_active": false, "kinetic_energy": "O 100%"}, {"frequency_cm-1": 222, "symmetry": "Eu (⊥ c)", "relative_intensity": 13, "raman_active": false, "kinetic_energy": "Ni 40%, O 35%, Pt 24%"}, {"frequency_cm-1": 326, "symmetry": "Eg", "relative_intensity": null, "raman_active": true, "kinetic_energy": "O 99%"}, {"frequency_cm-1": 331, "symmetry": "A1u", "relative_intensity": null, "raman_active": false, "kinetic_energy": "O 100%"}, {"frequency_cm-1": 396, "symmetry": "A2u (∥ c)", "relative_intensity": 43, "raman_active": false, "kinetic_energy": "O 45%, Pt 40%, Ni 15%"}, {"frequency_cm-1": 420, "symmetry": "Eu (⊥ c)", "relative_intensity": 6, "raman_active": false, "kinetic_energy": "O 92%"}, {"frequency_cm-1": 438, "symmetry": "Eg", "relative_intensity": null, "raman_active": true, "kinetic_energy": "O 100%", "motion": "stretches Ni–O"}, {"frequency_cm-1": 440, "symmetry": "Eu (⊥ c)", "relative_intensity": 0, "raman_active": false, "kinetic_energy": "O 77%, Ni 18%", "motion": "stretches Ni–O"}, {"frequency_cm-1": 497, "symmetry": "A1g", "relative_intensity": null, "raman_active": true, "kinetic_energy": "O 100%", "motion": "stretches Ni–O"}, {"frequency_cm-1": 502, "symmetry": "A2u (∥ c)", "relative_intensity": 100, "raman_active": false, "kinetic_energy": "O 53%, Ni 46%"}, {"frequency_cm-1": 553, "symmetry": "Eg", "relative_intensity": null, "raman_active": true, "kinetic_energy": "O 100%"}, {"frequency_cm-1": 571, "symmetry": "Eu (⊥ c)", "relative_intensity": 91, "raman_active": false, "kinetic_energy": "O 73%, Ni 21%", "motion": "stretches Ni–O"}, {"frequency_cm-1": 614, "symmetry": "A2u (∥ c)", "relative_intensity": 0, "raman_active": false, "kinetic_energy": "O 74%, Ni 21%", "motion": "stretches Ni–O"}, {"frequency_cm-1": 635, "symmetry": "A1g", "relative_intensity": null, "raman_active": true, "kinetic_energy": "O 100%"}]}, "structure": {"cell": {"a": 5.672, "c": 5.134}, "sites": [["Ba", "2d", "1/3", "2/3", 0.2148], ["Ni", "1a", 0, 0, 0], ["Pt", "1b", 0, 0, 0.5], ["O", "6i", 0.1495, 0.8505, 0.7703]], "relaxed_in": "r²SCAN+U (U = 2.4 eV on Ni)", "starting_structure": "a calculated one from the Alexandria database"}, "ground_state": {"method": "r²SCAN+U", "program": "dft", "energy_above_hull_meV_per_atom": 14, "magnetic_order": "none"}, "notes_on_the_results": {"notes": ["The second strongest line, at 571 cm⁻¹, is 91% as strong as the strongest, so a small error could make them change places.", "The Born charges, as means over directions and each element's atoms, are 2.99 for Ba, 2.08 for Ni, 2.89 for Pt and −1.83 for O. A line's dipole needn't follow from the mean Born charges, since their principal values run from 1.35 to 3.55 for Ni, from 1.46 to 5.75 for Pt and from −2.44 to −1.10 for O."]}, "run_times": {"this_property": ["r²SCAN+U DFPT Γ-point phonons, permittivity and Born charges with their ground state (10 atoms, 180 k-points, further k-points of its own for the field's response): 61 s on 16 vCPUs (Intel Xeon).", "r²SCAN+U DFPT Γ-point phonons with their ground state (10 atoms, 750 k-points): 80 s on 16 vCPUs (Intel Xeon).", "Together these used 38 vCPU-minutes."]}}